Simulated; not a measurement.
{"material": "amorphous Al₅₇Ca₄₃ oxide", "family": "silicate glasses and oxynitrides", "design": {"base": "Al", "second": "Ca", "second_percent": 43, "third": null, "third_percent": 0, "fourth": null, "fourth_percent": 0, "nitrogen": 0}, "nominal_atomic_percent": {"Al": 24.95, "Ca": 18.82, "O": 56.24}, "method": "One cell of this glass, which learned potentials quenched from the melt and DFT then relaxed. One cell's values scatter about the glass's. Springs kept the hot anions from pairing. So fast a quench leaves more disorder than a real glass has, and the composition may really crystallise or unmix. VASP then calculated the cells in r²SCAN+rVV10 at one k-point, without spin. A cell counts as relaxed if no force is over 0.15 eV/Å. A learned potential proposes how the ions follow a strain or a field, and directions in which it slides are pinned. That can leave one cell's modulus a fifth too high. The moduli are Voigt's averages, an upper bound. Neighbours are counted within 1.32 times the cation's usual distance to its three nearest anions, and their means are over the cations. The mean bond length averages each kind of bond's median. The formation energy is from the elements' crystals and molecules, whose runs had their own cutoff and k-meshes, with no correction. The electrons' responses are plain r²SCAN's. The spectrum is of independent electrons on a finer mesh, with the empty bands raised by HSE06's shift. Tauc's line is fitted where α is 30,000 to 200,000 per cm, and no gap is given where it ends well below the cells' lowest transitions. The index is at 633 nm, from ε∞ in a finite field, with that spectrum's dispersion.", "check_against_measurements": {"summary": "Against measurements on dense films and bulk glasses of oxides and oxynitrides, this method's mean error, and its root-mean-square error in a change, were: density 1% low and 5% (45 cases); Young's modulus 18% low and 21% (29 cases); index 1% high and 3% (34 cases); dielectric constant κ 3% low and 37% (76 cases); Tauc gap 13% low and 23% (31 cases, and 1 with no value). Over amorphous materials of all sorts, they were 1% high and 2% for 50 bond lengths, and 1% high and 13% for 53 coordination numbers. No formation energy or thermal conductivity was compared.", "properties": {"density": {"bar": "met", "least_change_taken_as_resolved": "12%"}, "Young's modulus": {"bar": "missed, with an error in a change of 21% (23% among films), against a bar of 11% and 64% for predicting no change", "least_change_taken_as_resolved": "26%"}, "refractive index": {"bar": "missed, with an error in a change of 4.1% among films, against a bar of 3.5% and 19% for predicting no change", "least_change_taken_as_resolved": "7%"}, "dielectric constant κ": {"bar": "missed, with an error in a change of 37% (45% among films), against a bar of 15% and 90% for predicting no change", "least_change_taken_as_resolved": "57%"}, "Tauc gap": {"bar": "missed, with an error in a change of 23%, against a bar of 9% and 39% for predicting no change", "least_change_taken_as_resolved": "26%"}, "mean bond length": {"bar": "missed, with an error in a change of 2.7% among films, against a bar of 2% and 22% for predicting no change", "least_change_taken_as_resolved": "4%"}, "mean coordination number": {"bar": "missed, with an error in a change of 13% (15% among films), against a bar of 10% and 69% for predicting no change", "least_change_taken_as_resolved": "17%"}}}, "atoms_in_the_cell": {"Al": 24, "Ca": 19, "O": 55}, "density_g_per_cm3": 2.969, "youngs_modulus_gpa": 92.879, "mean_coordination": 4.953, "mean_bond_length_angstrom": 2.109, "formation_energy_ev_per_atom": -3.281, "static_dielectric_constant": 11.097, "refractive_index": 1.705, "tauc_gap_ev": 5.387, "bulk_modulus_gpa": 87.026, "shear_modulus_gpa": 35.125, "electronic_dielectric_constant": 2.852, "hse06_gap_between_levels_at_gamma_ev": 4.909, "failures": [], "structure_from_the_learned_potential": {"cubic_cell_side_angstrom": 10.876, "positions_angstrom": {"Al": [[10.646, 4.315, 5.068], [6.37, 3.014, 9.574], [10.477, 5.284, 10.819], [7.523, 6.101, 1.562], [10.7, 1.724, 4.876], [4.474, 10.443, 1.632], [5.014, 5.436, 10.854], [10.05, 0.424, 2.235], [2.326, 1.6, 3.083], [6.034, 0.468, 7.798], [3.234, 5.122, 8.335], [9.256, 2.889, 9.269], [0.272, 7.081, 4.058], [8.315, 8.767, 3.656], [3.542, 1.997, 8.635], [5.863, 4.998, 4.167], [8.79, 0.904, 6.762], [3.703, 9.135, 7.099], [2.685, 9.983, 9.822], [0.677, 6.375, 7.062], [8.157, 9.321, 8.614], [2.29, 0.609, 6.103], [10.743, 8.091, 9.265], [3.35, 6.41, 5.564]], "Ca": [[10.764, 9.517, 6.19], [5.626, 8.402, 9.81], [9.918, 8.246, 1.284], [2.171, 5.365, 2.437], [7.91, 5.952, 9.14], [1.798, 2.533, 0.135], [1.904, 9.595, 2.296], [10.576, 0.07, 9.753], [9.737, 3.787, 2.317], [5.093, 10.537, 4.566], [7.594, 1.425, 3.864], [7.332, 0.282, 0.708], [5.196, 7.672, 2.318], [0.775, 2.992, 7.606], [6.504, 7.618, 6.126], [2.543, 7.22, 10.355], [7.469, 3.656, 6.36], [3.494, 3.265, 5.176], [5.057, 2.935, 2.14]], "O": [[10.834, 2.206, 9.734], [4.911, 10.394, 6.863], [9.319, 0.561, 5.1], [9.695, 4.595, 9.424], [9.265, 8.883, 9.936], [1.047, 3.116, 5.109], [5.785, 9.518, 0.836], [3.017, 1.908, 7.004], [9.857, 8.208, 4.46], [9.239, 10.36, 7.699], [3.053, 0.811, 1.692], [10.626, 4.97, 6.653], [4.236, 7.747, 6.206], [1.515, 6.845, 5.454], [1.126, 9.268, 9.425], [2.837, 3.55, 9.1], [2.245, 9.774, 6.409], [6.841, 10.396, 9.068], [0.174, 6.919, 10.525], [0.539, 1.119, 3.266], [2.667, 0.825, 9.589], [10.512, 7.673, 7.601], [0.687, 4.348, 0.931], [5.763, 0.808, 2.385], [0.096, 10.453, 1.031], [5.389, 3.708, 0.001], [7.846, 2.193, 10.104], [4.361, 6.017, 9.328], [0.577, 0.917, 6.311], [8.849, 10.046, 2.563], [9.278, 2.414, 7.536], [2.856, 3.237, 2.808], [4.183, 5.783, 4.119], [3.036, 0.963, 4.546], [3.689, 8.938, 8.822], [7.059, 1.188, 6.543], [3.171, 9.33, 0.487], [10.77, 5.399, 3.73], [6.898, 4.187, 8.426], [5.289, 1.805, 8.756], [1.014, 7.576, 2.568], [1.791, 6.132, 8.379], [7.299, 7.882, 8.18], [6.89, 5.613, 5.399], [3.824, 6.117, 1.082], [5.75, 3.234, 4.408], [6.929, 9.176, 4.596], [7.86, 7.569, 2.421], [9.402, 3.123, 4.599], [6.499, 6.45, 0.133], [8.916, 1.726, 1.998], [6.447, 5.104, 2.506], [3.442, 4.99, 6.611], [9.049, 5.527, 0.99], [4.044, 9.398, 3.031]]}}, "structure_relaxed_by_dft": {"cubic_cell_side_angstrom": 10.858, "positions_angstrom": {"Al": [[10.624, 4.311, 5.059], [6.368, 3.005, 9.555], [10.47, 5.278, 10.796], [7.511, 6.088, 1.559], [10.683, 1.723, 4.875], [4.468, 10.419, 1.624], [5.01, 5.424, 10.837], [10.034, 0.42, 2.236], [2.317, 1.595, 3.078], [6.021, 0.467, 7.781], [3.23, 5.125, 8.326], [9.249, 2.89, 9.246], [0.274, 7.068, 4.051], [8.301, 8.753, 3.655], [3.542, 2.005, 8.627], [5.844, 4.978, 4.15], [8.777, 0.905, 6.748], [3.691, 9.113, 7.082], [2.683, 9.967, 9.803], [0.666, 6.368, 7.057], [8.141, 9.306, 8.601], [2.287, 0.608, 6.102], [10.724, 8.079, 9.253], [3.334, 6.395, 5.552]], "Ca": [[10.749, 9.509, 6.179], [5.61, 8.385, 9.8], [9.898, 8.233, 1.284], [2.168, 5.356, 2.428], [7.902, 5.952, 9.131], [1.796, 2.528, 0.146], [1.905, 9.578, 2.29], [10.554, 0.078, 9.737], [9.717, 3.783, 2.311], [5.082, 10.518, 4.552], [7.579, 1.432, 3.858], [7.326, 0.264, 0.718], [5.198, 7.657, 2.319], [0.784, 3.0, 7.596], [6.497, 7.597, 6.122], [2.538, 7.209, 10.347], [7.462, 3.661, 6.342], [3.485, 3.26, 5.165], [5.034, 2.914, 2.13]], "O": [[10.83, 2.208, 9.706], [4.892, 10.379, 6.847], [9.306, 0.555, 5.087], [9.688, 4.594, 9.4], [9.245, 8.868, 9.926], [1.043, 3.112, 5.103], [5.785, 9.494, 0.838], [3.011, 1.914, 6.997], [9.838, 8.191, 4.458], [9.224, 10.347, 7.69], [3.058, 0.813, 1.69], [10.599, 4.967, 6.642], [4.229, 7.729, 6.187], [1.509, 6.831, 5.449], [1.12, 9.263, 9.408], [2.839, 3.556, 9.097], [2.231, 9.753, 6.397], [6.822, 10.377, 9.05], [0.179, 6.914, 10.518], [0.537, 1.118, 3.262], [2.675, 0.826, 9.578], [10.481, 7.667, 7.589], [0.69, 4.338, 0.929], [5.756, 0.794, 2.387], [0.098, 10.436, 1.028], [5.388, 3.696, 0.002], [7.846, 2.179, 10.077], [4.357, 6.018, 9.315], [0.576, 0.92, 6.314], [8.833, 10.024, 2.554], [9.268, 2.418, 7.513], [2.846, 3.232, 2.802], [4.163, 5.758, 4.109], [3.029, 0.957, 4.54], [3.676, 8.912, 8.804], [7.046, 1.19, 6.529], [3.18, 9.319, 0.485], [10.758, 5.389, 3.714], [6.897, 4.184, 8.411], [5.286, 1.805, 8.739], [1.014, 7.569, 2.561], [1.782, 6.128, 8.372], [7.279, 7.866, 8.173], [6.873, 5.602, 5.377], [3.819, 6.11, 1.082], [5.732, 3.214, 4.394], [6.914, 9.163, 4.595], [7.844, 7.553, 2.424], [9.381, 3.116, 4.593], [6.489, 6.442, 0.134], [8.902, 1.724, 1.998], [6.431, 5.084, 2.491], [3.426, 4.978, 6.601], [9.038, 5.523, 0.982], [4.04, 9.374, 3.028]]}}, "run_times": ["melt and quench on the learned potential PET-MAD-S 1.6 (with VASP's single points, to correct its pressure), 6 runs (96 to 103 atoms): 3,314 to 5,915 s each on 4 vCPUs (AMD EPYC, Intel Xeon).", "r²SCAN+rVV10 relaxation in VASP, 6 runs (96 to 103 atoms): 323 to 555 s each on 16 vCPUs (AMD EPYC, Intel Xeon).", "r²SCAN response to a field in VASP, 4 runs (96 to 103 atoms): 1,334 to 1,666 s each on 16 vCPUs (AMD EPYC, Intel Xeon).", "r²SCAN+rVV10 force constants in VASP, 4 runs (96 to 103 atoms): 508 to 750 s each on 16 vCPUs (AMD EPYC).", "r²SCAN+rVV10 elastic constants in VASP, 6 runs (96 to 103 atoms): 757 to 1,427 s each on 16 vCPUs (AMD EPYC, Intel Xeon).", "HSE06 levels in VASP, 4 runs (96 to 103 atoms): 96 to 240 s each on 16 vCPUs (AMD EPYC, Intel Xeon).", "r²SCAN optical spectrum in VASP, 4 runs (96 to 103 atoms): 452 to 889 s each on 16 vCPUs (AMD EPYC, Intel Xeon)."]}